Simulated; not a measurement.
{"formula": "CaY2Pd3", "space_group": "P4/mmm", "property": "relaxed structure and formation energy", "method": {"name": "r²SCAN", "program": "dft", "known_error": "On alloys and other crystals with few anions or none in our tests, it missed measured formation enthalpies by 0.05 eV per atom and volumes by 1.5% on average. Its competing phases and elements may have used any of our builds. Put on one zero, their energies agreed within 0.13 meV per atom in nine of ten, but about one magnetic run in fifty ended in another state."}, "notes": ["A learned potential took the relaxation's first steps, and DFT finished it. No distortion of lower symmetry was looked for, except any that an order of spins or orbitals brings, so the crystal may be unstable against one.", "The hull is built from a list of measured and predicted phases of these elements, in the same method. Most of those were relaxed by a learned potential and then loosely by DFT, which in a few left the potential's cell as it was.", "In our tests the cohesive energies of 22 transition metals missed by 0.4 eV per atom on average, and a compound carries its elements' errors in proportion.", "The states at the Fermi level are averaged over about 0.1 eV.", "A label such as Pd1 counts that element's sites, in the structure's order.", "The formation energy is relative to fcc Ca, hcp Y (ferromagnetic in r²SCAN, unlike the real metal; the moments lower that metal by about 40 meV per Y atom) and fcc Pd (ferromagnetic in r²SCAN, unlike the real metal; the moments lower that metal by about 10 meV per Pd atom).", "Our list of phases has no other structure of this formula, so none was compared."], "values": {"formation_energy_eV_per_atom": -0.834, "energy_above_hull_meV_per_atom": 9, "cohesive_energy_eV_per_atom": 4.61, "band_gap_eV": 0.0, "states_at_fermi_level_per_eV_per_atom": 0.53, "unenhanced_sommerfeld_coefficient_mJ_per_K2_per_mol_of_atoms": 1.26, "density_g_per_cm3": 6.87, "volume_Å3_per_atom": 21.65, "magnetic_order": "none", "dimensions_of_bonding": 3, "is_polar": false, "nearest_neighbours_Å": {"Y–Pd": 2.94, "Ca–Pd": 3.15}, "neighbours": {"Ca": "8 Pd at 3.15 Å, 4 Ca at 3.50 Å and 2 Y at 3.54 Å", "Y": "8 Pd (4 at 2.94 and 4 at 3.04 Å), 5 Y (4 at 3.50 and 1 at 3.51 Å) and 1 Ca at 3.54 Å", "Pd1": "8 Y at 3.04 Å and 6 Pd (2 at 3.34 and 4 at 3.50 Å)", "Pd2": "4 Y at 2.94 Å, 4 Ca at 3.15 Å and 5 Pd (1 at 3.34 and 4 at 3.50 Å)"}, "lowest_mixture_of_other_formulas": [{"formula": "CaYPd2", "space_group": "P4/mmm", "share_of_atoms": 0.667, "formation_energy_eV_per_atom": -0.805, "structure_is_from": "Alexandria"}, {"formula": "YPd", "space_group": "Cmcm", "share_of_atoms": 0.333, "formation_energy_eV_per_atom": -0.921, "structure_is_from": "the Materials Project"}], "energy_above_that_mixture_meV_per_atom": 9}, "structure": {"cell": {"a": 3.503, "c": 10.581}, "sites": [["Ca", "1a", 0, 0, 0], ["Y", "2g", 0, 0, 0.3341], ["Pd", "1d", 0.5, 0.5, 0.5], ["Pd", "2h", 0.5, 0.5, 0.1839]], "relaxed_in": "r²SCAN", "before_relaxation": {"source": "a calculated one from the Alexandria database", "space_group": "P4/mmm", "cell": {"a": 3.498, "c": 10.756}, "sites": [["Ca", "1a", 0, 0, 0], ["Y", "2g", 0, 0, 0.3329], ["Pd", "1d", 0.5, 0.5, 0.5], ["Pd", "2h", 0.5, 0.5, 0.1822]]}}, "notes_on_the_results": {"notes": ["The relaxed crystal is itself among the listed phases, one from Alexandria.", "No lower state came from starting with parallel or opposed spins."]}, "run_times": {"relaxation_and_ground_state": ["The learned potential PET-MAD, first guess at the structure, which DFT may not use (6 atoms): 13 s on 4 vCPUs (Intel Xeon).", "r²SCAN single point, 11 runs: from 7 s (6 atoms, 256 k-points, light settings) to 24 s (12 atoms, 128 k-points, spin-polarised, light settings) on 4 vCPUs (AMD EPYC), summing to 2.5 min.", "r²SCAN relaxation (6 atoms, 288 k-points, 5 steps): 17 s on 4 vCPUs (AMD EPYC).", "r²SCAN relaxation (6 atoms, 726 k-points, 4 steps): 11 s on 16 vCPUs (AMD EPYC).", "r²SCAN single point with band energies (6 atoms, 384 k-points, bands at 164 k-points): 14 s on 4 vCPUs (AMD EPYC).", "Together these used 16 vCPU-minutes."]}}